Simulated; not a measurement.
{"formula": "Mg5ScS6", "space_group": "C2/m", "property": "plasma frequency and Fermi velocity", "method": {"name": "r²SCAN", "program": "The DFT code and BoltzTraP2 26.3.1", "known_error": "In our tests on 28 metals, its plasma frequencies missed the measured ones by 13% in the median and were mostly too high, most of all in the magnets Fe and FeSn, at 1.7 and 2.6 times the measured."}, "notes": ["BoltzTraP2 interpolated the bands from 758 irreducible k-points. The sums over the Fermi surface are at 300 K, without spin–orbit coupling, averaged over magnetic domains. The plasma frequency is Drude's, unscreened. All electrons are taken to have one mean free path λ, which isn't calculated. Correlations that make electrons heavier are left out.", "These are the figures of the magnetic order that is given, and can change much with that order.", "The remaining notes are on the crystal's structure and ground state.", "r²SCAN can give a metal moments that are too large, or that the real one lacks, and can choose the wrong order."], "caution": "The crystal's structure or ground state is in some doubt; see the notes after the results.", "values": {"plasma_frequency_eV": 0.47, "rms_fermi_velocity_1e5_m_per_s": 1.31, "resistivity_times_mean_free_path_1e-16_ohm_m2": 322, "lowest_plasma_frequency_eV": 0.44, "highest_plasma_frequency_eV": 0.52, "resistivity_times_mean_free_path_along_best_axis_1e-16_ohm_m2": 265, "resistivity_times_mean_free_path_along_worst_axis_1e-16_ohm_m2": 361}, "structure": {"cell": {"a": 6.397, "b": 11.095, "c": 6.407, "beta": 109.42}, "sites": [["Mg", "2a", 0, 0, 0], ["Mg", "4g", 0, 0.3328, 0], ["Mg", "4h", 0, 0.1669, 0.5], ["Sc", "2d", 0, 0.5, 0.5], ["S", "4i", 0.2473, 0, 0.754], ["S", "8j", 0.2468, 0.1689, 0.2478]], "relaxed_in": "r²SCAN", "starting_structure": "a calculated one from the Alexandria database"}, "ground_state": {"method": "r²SCAN", "program": "dft", "energy_above_hull_meV_per_atom": 78, "magnetic_order": "antiferromagnetic"}, "notes_on_the_results": {"notes": ["The plasma frequency is 0.52 eV at 2° from [10−1], 0.45 along b and 0.44 at 2° from [101], with a root mean square of 0.47. On their own k-mesh, these sums have 0.088 states per eV and atom at the Fermi level.", "The resistivity times λ is 265 × 10⁻¹⁶ Ω m² at 15° from [10−1], 360 at 15° from [101] and 361 along b, with a harmonic mean of 322.", "The remaining notes are on the crystal's structure and ground state.", "In its magnetic order, a distortion strains the crystal by up to 0.2% and shifts atoms by up to 0.02 Å, which is averaged out in the structure that is given.", "The ground state's Fermi level lies about 0.4 eV above a gap of about 3.2 eV, with 2 electrons between them for every 24 atoms."]}, "run_times": {"this_property": ["r²SCAN single point with band energies, 5 runs (24 atoms, 256 k-points, spin-polarised): from 1.7 min (bands at 320 k-points) to 2.7 min (bands at 758 k-points) on 16 vCPUs (AMD EPYC), summing to 11 min.", "BoltzTraP2, band interpolation and Boltzmann transport, 3 runs (24 atoms, 8 bands): from 2 s (242 irreducible k-points) to 5 s (758 irreducible k-points) on 4 vCPUs (AMD EPYC), summing to 11 s.", "Together these used 2.9 vCPU-hours."]}}